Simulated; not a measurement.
{"formula": "Zr3Ru2Au", "space_group": "P4/mmm", "property": "orbital make-up of the electronic states", "method": {"name": "r²SCAN, with Löwdin's projections of the states", "program": "our DFT code", "known_error": "In our tests on 61 crystals, our DFT code and VASP agreed within 0.05 eV on a centre and 1 point on a share nine times in ten, but another choice of orbitals often changes a share by 10 to 60% of itself, and typically moves a centre by 0.1 eV, or by 0.3 for an early metal's d and 0.7 for a metal's p."}, "notes": ["Our DFT code projects the states on free atoms' orbitals, made orthogonal by Löwdin's method, and our own script averages over energy, so counts and shares are approximate.", "A shell's centre is the mean energy of the middle 80% of its filled states, over all its element's atoms, and its marks are the means around their 10% and 90% points. Its count includes its share of the bonds, so a formally empty shell has one too.", "Energies are from the Fermi level, and states are counted down to −12 eV, or −17 for Zr 4d. A shell may have gaps between its marks, so its centre is a mean and needn't be a level. Weight in a distant band can pull a mark far out, and the centre too.", "Densities of states are of both spins, and are converged to about 5%, except beside narrow peaks and in dips. Those at the Fermi level are averaged over about 0.1 eV, so beside a steep edge they take in its tail.", "The rest of the states lies in shells that aren't named, such as most elements' outer s, or in no orbital, as between the atoms. Most metals' empty p shells aren't projected on, so their neighbours' counts and shares take in part of that weight.", "These states are calculated without spin–orbit coupling, which would split Au 5d."], "values": {"filled_shells": {"Zr 4d": {"electrons_per_atom": 2.9, "centre_eV": -2.68, "lower_mark_eV": -5.1, "upper_mark_eV": -0.4}, "Ru 4d": {"electrons_per_atom": 7.4, "centre_eV": -2.77, "lower_mark_eV": -4.1, "upper_mark_eV": -1.5}, "Au 5d": {"electrons_per_atom": 9.5, "centre_eV": -5.28, "lower_mark_eV": -6.0, "upper_mark_eV": -3.6}}, "states_at_the_fermi_level_per_eV_per_atom": 0.6, "mean_states_per_eV_per_atom_in_ranges_from_the_fermi_level": {"−1.5 to 0 eV": 0.52, "−0.3 to 0 eV": 0.64, "0 to 0.3 eV": 0.61, "0 to 1.5 eV": 0.98}, "shares_at_the_fermi_level_percent": {"Zr 4d": 59, "Ru 4d": 18, "Au 5d": 4, "the rest": 20}, "states_at_the_fermi_level_per_eV_per_atom_of_its_element": {"Zr 4d": 0.7, "Ru 4d": 0.32, "Au 5d": 0.13}}, "structure": {"cell": {"a": 3.243, "c": 10.397}, "sites": [["Zr", "1a", 0, 0, 0], ["Zr", "2g", 0, 0, 0.3163], ["Ru", "2h", 0.5, 0.5, 0.1587], ["Au", "1d", 0.5, 0.5, 0.5]], "relaxed_in": "r²SCAN", "starting_structure": "a calculated one from the Alexandria database"}, "ground_state": {"method": "r²SCAN", "program": "our DFT code", "energy_above_hull_meV_per_atom": 51, "magnetic_order": "none"}, "notes_on_the_results": {"notes": ["Within 1.5 eV of the Fermi level the density of states, per eV and atom and averaged over about 0.1 eV, is highest (1.44) at +1.35 eV. Within 1.5 eV of the Fermi level it is lowest (0.37) at −0.75 eV."]}, "run_times": {"this_property": ["Our DFT code, r²SCAN single point with density of states (6 atoms, 484 k-points, 2,800-point k-mesh for the density of states): 25 s on 4 vCPUs (AMD EPYC)."]}}